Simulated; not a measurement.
{"formula": "Rb3K2AuSb2", "space_group": "R-3m", "property": "Mössbauer parameters", "of": {"nucleus": "121Sb"}, "method": {"name": "r²SCAN+rVV10", "program": "dft", "known_error": "In our tests its isomer shifts missed 16 measured ones by 0.5 mm/s on average, and its quadrupole couplings missed 83 measured ones of various elements, three of them Sb's, by 10% in the median."}, "notes": ["The parameters are for atoms at rest. Velocities are for the γ ray of 37.13 keV. The coupling is eQVzz, for the ground level's tabulated quadrupole moment Q of −543 mb (Stone, IAEA, INDC(NDS)-0833, 2021).", "The isomer shift is against InSb, from the density at the nucleus by a straight line that is fitted to the measured shifts of 16 sites. In our tests that line put InSb itself at +0.47 mm/s, and not at zero. How well it ranks similar crystals hasn't been tested.", "Spin–orbit coupling is left out, which can move the gradients at and beside Au and Sb. In our tests it moved some heavy elements' by next to nothing, and Bi's in Bi₂Se₃ by over half.", "The remaining notes are on the crystal's structure and ground state.", "The gap in r²SCAN+rVV10 is typically 20 to 30% too narrow, by our tests.", "With spin–orbit coupling a gap in r²SCAN+rVV10 is usually too narrow, so it needn't be nearer the real one than the gap without."], "structure": {"cell": {"a": 6.016, "c": 28.842}, "sites": [["Rb", "3a", 0, 0, 0], ["Rb", "6c", 0, 0, 0.1362], ["K", "6c", 0, 0, 0.2841], ["Au", "3b", 0, 0, 0.5], ["Sb", "6c", 0, 0, 0.408]], "relaxed_in": "r²SCAN+rVV10", "starting_structure": "a calculated one from the Open Quantum Materials Database"}, "values": {"sites": {"Sb": {"isomer_shift_mm_per_s": 1.1, "quadrupole_coupling_mm_per_s": -5.57, "Vzz_1e21_V_per_m2": 12.7, "asymmetry": 0, "Vzz_axis": "along c (towards a neighbouring Au)"}}}, "ground_state": {"method": "r²SCAN+rVV10", "program": "dft", "energy_above_hull_meV_per_atom": 0, "magnetic_order": "none"}, "notes_on_the_results": {"notes": ["By Löwdin's projections, Sb's valence shell holds 1.75 s and 4.62 p electrons, of which the p orbital along the axis of Vzz holds 1.38 electrons, and the two across it 1.62 each on average. These counts move charge from anions to cations, so they compare only between sites with like neighbours, and to about 0.03 electron. In our tests such counts followed large changes of a gradient, but not always those of about 10%. In a few test crystals an s electron was worth about −19 mm/s of shift, and a p electron +1."]}, "run_times": {"this_property": ["r²SCAN+rVV10 single point with electric field gradients (8 atoms, 196 k-points): 30 s on 4 vCPUs (Intel Xeon).", "r²SCAN+rVV10 single point (8 atoms, 196 k-points): 33 s on 4 vCPUs (Intel Xeon).", "Together these used 4.2 vCPU-minutes."]}}